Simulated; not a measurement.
{"formula": "Co4Pt", "space_group": "I4/m", "property": "optical response and colour of a metal", "method": {"name": "r²SCAN", "program": "dft", "known_error": "In our tests on 21 metals, its reflectance near 633 nm missed the measured one by 4 percentage points in the median, but by 19 to 28 in copper, TiN and AuAl₂, and in an earlier test by 38 in VN."}, "notes": ["The spectrum is that of independent particles, without local fields or spin–orbit coupling. The free electrons' damping isn't calculated, but taken as 0.1 eV. The transitions between bands are smeared by 0.1 eV, and their lifetimes, which would smooth peaks and dips, are left out.", "A reflectance is a flat surface's at normal incidence, and the colour is that of its mirror reflection in daylight. They and ε are means over polarisations. The film is free-standing and has that mean ε, and the sunlight is AM1.5G. The sphere is far smaller than the wavelength, and a value for a range is a mean over photon energy.", "These are the figures of the magnetic order that is given, and can change much with that order. The plasma energy and colour can be far off if the moments are false.", "The lowest plasmon is taken as the first energy at which ε₁ rises through zero with an ε₂ under 2, or under 5 if that zero is sharp.", "The remaining notes are on the crystal's structure and ground state.", "r²SCAN puts the magnetic metals Cr, Fe and Co too low in energy beside many of their compounds, so one that has been made can seem unstable, most of all where that element is among its competing phases.", "r²SCAN can give a metal moments that are too large, or that the real one lacks, and can choose the wrong order."], "structure": {"cell": {"a": 5.739, "c": 3.606}, "sites": [["Co", "8h", 0.192, 0.4047, 0], ["Pt", "2a", 0, 0, 0]], "relaxed_in": "r²SCAN", "starting_structure": "a calculated one from the Alexandria database"}, "values": {"unscreened_plasma_energy_of_free_electrons_eV": 6.28, "polarisation_of_plasmon_and_onset": "none, as they are those of the mean ε", "lowest_plasmon_eV": null, "interband_onset_eV": null, "reflectance_percent": {"450 nm": 62, "550 nm": 63, "633 nm": 65, "650 nm": 66}, "permittivity_at_633_nm": {"ε1": -10, "ε2": 22}, "interband_ε2": {"0.5 eV": 107, "0.75 eV": 63, "1 eV": 39, "1.25 eV": 31, "1.5 eV": 25, "2 eV": 21, "3 eV": 16, "5 eV": 5.9}, "plasmonic_quality_−ε1/ε2_at_633_nm": 0.46, "colour_CIELAB": {"L*": 83, "a*": 2, "b*": 1, "C*": 2}, "sunlight_absorbed_by_an_opaque_piece_percent": 29, "daylight_through_a_10_nm_film_percent": 20, "width_of_hyperbolic_range_eV": 0.0, "absorption_of_a_small_sphere_in_water_um2_per_um3": {"400 to 700 nm": 13, "700 to 1350 nm": 3.5}, "mean_interband_ε2_from_800_to_2500_nm": 47}, "ground_state": {"method": "r²SCAN", "program": "dft", "energy_above_hull_meV_per_atom": 58, "magnetic_order": "ferromagnetic"}, "notes_on_the_results": {"notes": ["The mean ε₁ first rises through zero at 10.43 eV, but with an ε₂ of 2.5 that is too damped to count as a plasmon. With such a loss a zero counts only if its width is under a fifth of its energy, and this one's width is more than that energy. The mean ε has no plasmon up to 24 eV.", "The mean ε₂ of the transitions between bands is already over 1 at 0.3 eV, the lowest energy that is looked at, so no onset is given.", "The absorption of a small sphere of it in water has no strong, clear peak between 0.5 and 5 eV, but rises to 90 μm² per μm³ by 5 eV. The sphere's plasmon needs ε₁ near −3.5 and a small ε₂."]}, "run_times": {"this_property": ["r²SCAN single point with independent-particle optics (5 atoms, 1,440 k-points, 45 empty bands, spin-polarised): 29 min on 4 vCPUs (AMD EPYC)."]}}